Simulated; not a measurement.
{"formula": "CeAgF5", "space_group": "C2/c", "property": "spin–orbit splittings at the band edges", "method": {"name": "r²SCAN with spin–orbit coupling", "program": "dft", "known_error": "In our tests on 11 semiconductors with no atom heavier than tellurium, r²SCAN's split-off energies were typically 5% under the measured ones (in Carrier and Wei, arXiv:cond-mat/0403409), while its gaps are usually too narrow, and its spin splittings have had only one test against measurement (Sakano et al., arXiv:1205.3005)."}, "notes": ["The bands, and so the gap, were made self-consistent with spin–orbit coupling, with no atom moved.", "The crystal has an inversion, which with time reversal keeps every level twofold, so no band's spins are split.", "Coordinates of k are in the reciprocal axes of the conventional cell.", "The remaining notes are on the crystal's structure and ground state.", "r²SCAN puts Cu's and Ag's filled d levels too high, so such a compound's gap is typically 1 to 2 eV too narrow, and can close."], "structure": {"cell": {"a": 9.705, "b": 6.948, "c": 8.854, "beta": 116.82}, "sites": [["Ag", "4e", 0, 0.4704, 0.25], ["Ce", "4a", 0, 0, 0], ["F", "4e", 0, 0.0835, 0.25], ["F", "8f", 0.0412, 0.2938, 0.9674], ["F", "8f", 0.241, 0.0589, 0.632]], "relaxed_in": "r²SCAN", "starting_structure": "a calculated one from the Alexandria database"}, "values": {"r²SCAN_gap_without_the_coupling_eV": 0.91, "r²SCAN_gap_with_the_coupling_eV": 0.78, "valence_top_at": "zone-boundary point k = (1, 0, 0)", "conduction_bottom_at": "zone-boundary point k = (1, 0, 0)", "valence_spin_splitting_meV": 0, "valence_spin_splitting_coefficient_α_eV_Å": 0, "conduction_spin_splitting_meV": 0, "conduction_spin_splitting_coefficient_α_eV_Å": 0}, "ground_state": {"method": "r²SCAN", "program": "dft", "energy_above_hull_meV_per_atom": 99, "magnetic_order": "none"}, "notes_on_the_results": {"notes": ["Without the coupling, neither edge is a threefold level that lies clear of the other bands, so no split-off energy is given."]}, "run_times": {"this_property": ["r²SCAN+SOC single point with band energies (14 atoms, 63 k-points, with a search for the band edges over many further k-points): 19 s on 16 vCPUs (AMD EPYC)."]}}